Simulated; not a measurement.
{"series": "Core levels after adsorption of Sn(NMe2)4 on bare silicides and aluminides", "what_changes": "the compound", "about": "These values are gathered from the members' own records, and the series may have further members that aren't given here. A pair of members is compared in the methods that have both. The methods disagree on it if two put it in opposite orders, each by more than any stated margin, and it's otherwise too close to tell if one is within that margin. Signs are counted likewise. A percentage is null where the mean size is within the margin. Agreement between methods doesn't show that they're right.", "quantities": [{"quantity": "Sn 3d5/2 binding energy from the Fermi level, in eV", "methods_and_checks": ["Plane-wave PAW DFT in VASP 6.6.1, as the difference of total energies with and without a core hole, corrected on a surface for the hole's periodic images. Each functional takes the same structure, which r²SCAN+rVV10 in our DFT code relaxed, mostly from a learned potential's proposal. Each element's binding energies are tied to one measured line, so the functionals' agreement on their size shows little, and it's their changes between members that test them. The runs have a frozen core, and on our test molecules r²SCAN's 2p shifts of Al, Si, P and S were on average 6 to 7% larger than all-electron PySCF's, by up to 0.6 eV, and some metals' were off by as large a share or more. A small shift whose initial- and final-state parts nearly cancel can be off by a larger one. A member with unlike atoms of an element gives the sort that its note names. Unless the quantity names an element, that atom can be of another element from one member to the next, as the one that binds comes first. Outside metals each face has its own zero, its vacuum level, so a change of binding energy between faces includes that of their potentials, and spectra wouldn't show it as it stands. Members can differ in their site and coverage, and their own records have the known errors."], "members": [{"member": "bare C54-TiSi₂(001)", "note": "3d5/2 of Sn in Sn(NMe2)4, bonded to 2 N, and to 2 Si of the surface; its own record has a doubt; its sort is unchecked against measurements", "r²SCAN": 485.8, "RPBE": 485.69, "PBEsol": 485.64}, {"member": "bare CoSi₂(111), ending in a Si–Co–Si trilayer", "note": "3d5/2 of Sn in Sn(NMe2)4, bonded to 4 N, and to Co and Si of the surface; its own record has a doubt; its sort is unchecked against measurements", "r²SCAN": 486.16, "RPBE": 486.04, "PBEsol": 485.97}, {"member": "bare NiSi(010), in the setting Pnma, whose b is the shortest axis", "note": "3d5/2 of Sn in Sn(NMe2)4, bonded to 4 N, and to Si and Ni of the surface; its sort is unchecked against measurements", "r²SCAN": 485.17, "RPBE": 485.14, "PBEsol": 485.08}, {"member": "bare NiAl(110)", "note": "3d5/2 of Sn in Sn(NMe2)4, bonded to 4 N, and to Ni of the surface; its own record has a doubt; its sort is unchecked against measurements", "r²SCAN": 485.86, "RPBE": 485.78, "PBEsol": 485.71}, {"member": "bare RuAl(110)", "note": "3d5/2 of Sn in Sn(NMe2)4, bonded to 4 N, and to 2 Al and 2 Ru of the surface; its own record has a doubt; its sort is unchecked against measurements", "r²SCAN": 485.62, "RPBE": 485.54, "PBEsol": 485.5}], "agreement": {"margin": 0.1, "all methods": {"on_each_member's_sign": {"agree": 5, "disagree": 0}, "on_each_pair's_order": {"agree": 9, "disagree": 0, "too_close_to_tell": 1}}, "RPBE against r²SCAN": {"on_each_member's_sign": {"agree": 5, "disagree": 0}, "on_each_pair's_order": {"agree": 9, "disagree": 0, "too_close_to_tell": 1}, "mean_difference": -0.084, "mean_absolute_difference_as_percent_of_the_mean_size": 0.0, "mean_absolute_difference_in_changes_between_members_as_percent_of_their_mean_size": 9.5}, "PBEsol against r²SCAN": {"on_each_member's_sign": {"agree": 5, "disagree": 0}, "on_each_pair's_order": {"agree": 9, "disagree": 0, "too_close_to_tell": 1}, "mean_difference": -0.142, "mean_absolute_difference_as_percent_of_the_mean_size": 0.0, "mean_absolute_difference_in_changes_between_members_as_percent_of_their_mean_size": 10.8}}}, {"quantity": "shift from free Sn(NMe2)4's Sn bonded to 4 N, in eV", "methods_and_checks": ["Plane-wave PAW DFT in VASP 6.6.1, as the difference of total energies with and without a core hole, corrected on a surface for the hole's periodic images. Each functional takes the same structure, which r²SCAN+rVV10 in our DFT code relaxed, mostly from a learned potential's proposal. Each element's binding energies are tied to one measured line, so the functionals' agreement on their size shows little, and it's their changes between members that test them. The runs have a frozen core, and on our test molecules r²SCAN's 2p shifts of Al, Si, P and S were on average 6 to 7% larger than all-electron PySCF's, by up to 0.6 eV, and some metals' were off by as large a share or more. A small shift whose initial- and final-state parts nearly cancel can be off by a larger one. A member with unlike atoms of an element gives the sort that its note names. Unless the quantity names an element, that atom can be of another element from one member to the next, as the one that binds comes first. Outside metals each face has its own zero, its vacuum level, so a change of binding energy between faces includes that of their potentials, and spectra wouldn't show it as it stands. Members can differ in their site and coverage, and their own records have the known errors."], "members": [{"member": "bare C54-TiSi₂(001)", "note": "3d5/2 of Sn in Sn(NMe2)4, bonded to 2 N, and to 2 Si of the surface; counted from free Sn(NMe2)4's Sn bonded to 4 N; its own record has a doubt; its sort is unchecked against measurements", "r²SCAN": -1.92, "RPBE": -1.97, "PBEsol": -1.84}, {"member": "bare CoSi₂(111), ending in a Si–Co–Si trilayer", "note": "3d5/2 of Sn in Sn(NMe2)4, bonded to 4 N, and to Co and Si of the surface; counted from free Sn(NMe2)4's Sn bonded to 4 N; its own record has a doubt; its sort is unchecked against measurements", "r²SCAN": -0.03, "RPBE": -0.23, "PBEsol": -0.16}, {"member": "bare NiSi(010), in the setting Pnma, whose b is the shortest axis", "note": "3d5/2 of Sn in Sn(NMe2)4, bonded to 4 N, and to Si and Ni of the surface; counted from free Sn(NMe2)4's Sn bonded to 4 N; its sort is unchecked against measurements", "r²SCAN": -1.59, "RPBE": -1.65, "PBEsol": -1.52}, {"member": "bare NiAl(110)", "note": "3d5/2 of Sn in Sn(NMe2)4, bonded to 4 N, and to Ni of the surface; counted from free Sn(NMe2)4's Sn bonded to 4 N; its own record has a doubt; its sort is unchecked against measurements", "r²SCAN": -0.79, "RPBE": -0.93, "PBEsol": -0.81}, {"member": "bare RuAl(110)", "note": "3d5/2 of Sn in Sn(NMe2)4, bonded to 4 N, and to 2 Al and 2 Ru of the surface; counted from free Sn(NMe2)4's Sn bonded to 4 N; its own record has a doubt; its sort is unchecked against measurements", "r²SCAN": -1.11, "RPBE": -1.2, "PBEsol": -1.03}], "agreement": {"margin": 0.1, "all methods": {"on_each_member's_sign": {"agree": 4, "disagree": 0, "too_close_to_tell": 1}, "on_each_pair's_order": {"agree": 10, "disagree": 0}}, "RPBE against r²SCAN": {"on_each_member's_sign": {"agree": 4, "disagree": 0, "too_close_to_tell": 1}, "on_each_pair's_order": {"agree": 10, "disagree": 0}, "mean_difference": -0.108, "mean_absolute_difference_as_percent_of_the_mean_size": 9.9, "mean_absolute_difference_in_changes_between_members_as_percent_of_their_mean_size": 8.3}, "PBEsol against r²SCAN": {"on_each_member's_sign": {"agree": 4, "disagree": 0, "too_close_to_tell": 1}, "on_each_pair's_order": {"agree": 10, "disagree": 0}, "mean_difference": 0.016, "mean_absolute_difference_as_percent_of_the_mean_size": 7.0, "mean_absolute_difference_in_changes_between_members_as_percent_of_their_mean_size": 11.4}}}, {"quantity": "N 1s binding energy from the Fermi level, in eV", "methods_and_checks": ["Plane-wave PAW DFT in VASP 6.6.1, as the difference of total energies with and without a core hole, corrected on a surface for the hole's periodic images. Each functional takes the same structure, which r²SCAN+rVV10 in our DFT code relaxed, mostly from a learned potential's proposal. Each element's binding energies are tied to one measured line, so the functionals' agreement on their size shows little, and it's their changes between members that test them. The runs have a frozen core, and on our test molecules r²SCAN's 2p shifts of Al, Si, P and S were on average 6 to 7% larger than all-electron PySCF's, by up to 0.6 eV, and some metals' were off by as large a share or more. A small shift whose initial- and final-state parts nearly cancel can be off by a larger one. A member with unlike atoms of an element gives the sort that its note names. Unless the quantity names an element, that atom can be of another element from one member to the next, as the one that binds comes first. Outside metals each face has its own zero, its vacuum level, so a change of binding energy between faces includes that of their potentials, and spectra wouldn't show it as it stands. Members can differ in their site and coverage, and their own records have the known errors."], "members": [{"member": "bare C54-TiSi₂(001)", "note": "1s of N in Sn(NMe2)4, bonded to 2 C, and to Ti of the surface; its own record has a doubt; its sort is unchecked against measurements", "r²SCAN": 397.99, "RPBE": 397.97, "PBEsol": 398.14}, {"member": "bare CoSi₂(111), ending in a Si–Co–Si trilayer", "note": "1s of N in Sn(NMe2)4, bonded to 2 C and Sn, and to Si of the surface; the mean of 2 at 398.51 and 1 at 399.19 in r²SCAN; its own record has a doubt; its sort is unchecked against measurements", "r²SCAN": 398.74, "RPBE": 398.75, "PBEsol": 398.9}, {"member": "bare NiSi(010), in the setting Pnma, whose b is the shortest axis", "note": "1s of N in Sn(NMe2)4, bonded to 2 C and Sn, and to Ni of the surface; its sort is unchecked against measurements", "r²SCAN": 397.25, "RPBE": 397.36, "PBEsol": 397.53}, {"member": "bare NiAl(110)", "note": "1s of N in Sn(NMe2)4, bonded to 2 C and Sn, and to Al of the surface; the mean of 2 at 397.89 and 1 at 398.65 in r²SCAN; its own record has a doubt; its sort is unchecked against measurements", "r²SCAN": 398.14, "RPBE": 398.17, "PBEsol": 398.32}, {"member": "bare RuAl(110)", "note": "1s of N in Sn(NMe2)4, bonded to 2 C and Sn, and to Ru of the surface; its own record has a doubt; its sort is unchecked against measurements", "r²SCAN": 397.77, "RPBE": 397.84, "PBEsol": 398.02}], "agreement": {"margin": 0.1, "all methods": {"on_each_member's_sign": {"agree": 5, "disagree": 0}, "on_each_pair's_order": {"agree": 10, "disagree": 0}}, "RPBE against r²SCAN": {"on_each_member's_sign": {"agree": 5, "disagree": 0}, "on_each_pair's_order": {"agree": 10, "disagree": 0}, "mean_difference": 0.04, "mean_absolute_difference_as_percent_of_the_mean_size": 0.0, "mean_absolute_difference_in_changes_between_members_as_percent_of_their_mean_size": 9.6}, "PBEsol against r²SCAN": {"on_each_member's_sign": {"agree": 5, "disagree": 0}, "on_each_pair's_order": {"agree": 10, "disagree": 0}, "mean_difference": 0.204, "mean_absolute_difference_as_percent_of_the_mean_size": 0.1, "mean_absolute_difference_in_changes_between_members_as_percent_of_their_mean_size": 10.4}}}, {"quantity": "shift from free Sn(NMe2)4's N bonded to 2 C and Sn, in eV", "methods_and_checks": ["Plane-wave PAW DFT in VASP 6.6.1, as the difference of total energies with and without a core hole, corrected on a surface for the hole's periodic images. Each functional takes the same structure, which r²SCAN+rVV10 in our DFT code relaxed, mostly from a learned potential's proposal. Each element's binding energies are tied to one measured line, so the functionals' agreement on their size shows little, and it's their changes between members that test them. The runs have a frozen core, and on our test molecules r²SCAN's 2p shifts of Al, Si, P and S were on average 6 to 7% larger than all-electron PySCF's, by up to 0.6 eV, and some metals' were off by as large a share or more. A small shift whose initial- and final-state parts nearly cancel can be off by a larger one. A member with unlike atoms of an element gives the sort that its note names. Unless the quantity names an element, that atom can be of another element from one member to the next, as the one that binds comes first. Outside metals each face has its own zero, its vacuum level, so a change of binding energy between faces includes that of their potentials, and spectra wouldn't show it as it stands. Members can differ in their site and coverage, and their own records have the known errors."], "members": [{"member": "bare C54-TiSi₂(001)", "note": "1s of N in Sn(NMe2)4, bonded to 2 C, and to Ti of the surface; counted from free Sn(NMe2)4's N bonded to 2 C and Sn; its own record has a doubt; its sort is unchecked against measurements", "r²SCAN": -1.63, "RPBE": -1.68, "PBEsol": -1.56}, {"member": "bare CoSi₂(111), ending in a Si–Co–Si trilayer", "note": "1s of N in Sn(NMe2)4, bonded to 2 C and Sn, and to Si of the surface; the mean of 2 at 0.43 and 1 at 1.11 in r²SCAN; counted from free Sn(NMe2)4's N bonded to 2 C and Sn; its own record has a doubt; its sort is unchecked against measurements", "r²SCAN": 0.65, "RPBE": 0.49, "PBEsol": 0.55}, {"member": "bare NiSi(010), in the setting Pnma, whose b is the shortest axis", "note": "1s of N in Sn(NMe2)4, bonded to 2 C and Sn, and to Ni of the surface; counted from free Sn(NMe2)4's N bonded to 2 C and Sn; its sort is unchecked against measurements", "r²SCAN": -1.41, "RPBE": -1.43, "PBEsol": -1.28}, {"member": "bare NiAl(110)", "note": "1s of N in Sn(NMe2)4, bonded to 2 C and Sn, and to Al of the surface; the mean of 2 at -0.66 and 1 at 0.10 in r²SCAN; counted from free Sn(NMe2)4's N bonded to 2 C and Sn; its own record has a doubt; its sort is unchecked against measurements", "r²SCAN": -0.41, "RPBE": -0.53, "PBEsol": -0.42}, {"member": "bare RuAl(110)", "note": "1s of N in Sn(NMe2)4, bonded to 2 C and Sn, and to Ru of the surface; counted from free Sn(NMe2)4's N bonded to 2 C and Sn; its own record has a doubt; its sort is unchecked against measurements", "r²SCAN": -0.86, "RPBE": -0.9, "PBEsol": -0.73}], "agreement": {"margin": 0.1, "all methods": {"on_each_member's_sign": {"agree": 5, "disagree": 0}, "on_each_pair's_order": {"agree": 10, "disagree": 0}}, "RPBE against r²SCAN": {"on_each_member's_sign": {"agree": 5, "disagree": 0}, "on_each_pair's_order": {"agree": 10, "disagree": 0}, "mean_difference": -0.078, "mean_absolute_difference_as_percent_of_the_mean_size": 7.9, "mean_absolute_difference_in_changes_between_members_as_percent_of_their_mean_size": 6.5}, "PBEsol against r²SCAN": {"on_each_member's_sign": {"agree": 5, "disagree": 0}, "on_each_pair's_order": {"agree": 10, "disagree": 0}, "mean_difference": 0.044, "mean_absolute_difference_as_percent_of_the_mean_size": 8.9, "mean_absolute_difference_in_changes_between_members_as_percent_of_their_mean_size": 10.8}}}, {"quantity": "C 1s binding energy from the Fermi level, in eV", "methods_and_checks": ["Plane-wave PAW DFT in VASP 6.6.1, as the difference of total energies with and without a core hole, corrected on a surface for the hole's periodic images. Each functional takes the same structure, which r²SCAN+rVV10 in our DFT code relaxed, mostly from a learned potential's proposal. Each element's binding energies are tied to one measured line, so the functionals' agreement on their size shows little, and it's their changes between members that test them. The runs have a frozen core, and on our test molecules r²SCAN's 2p shifts of Al, Si, P and S were on average 6 to 7% larger than all-electron PySCF's, by up to 0.6 eV, and some metals' were off by as large a share or more. A small shift whose initial- and final-state parts nearly cancel can be off by a larger one. A member with unlike atoms of an element gives the sort that its note names. Unless the quantity names an element, that atom can be of another element from one member to the next, as the one that binds comes first. Outside metals each face has its own zero, its vacuum level, so a change of binding energy between faces includes that of their potentials, and spectra wouldn't show it as it stands. Members can differ in their site and coverage, and their own records have the known errors."], "members": [{"member": "bare C54-TiSi₂(001)", "note": "1s of C in Sn(NMe2)4, bonded to 3 H and N; only 4 of the 8 such atoms; its own record has a doubt; its sort is unchecked against measurements", "r²SCAN": 285.44, "RPBE": 285.4, "PBEsol": 285.38}, {"member": "bare CoSi₂(111), ending in a Si–Co–Si trilayer", "note": "1s of C in Sn(NMe2)4, bonded to 3 H and N; its own record has a doubt; its sort is unchecked against measurements", "r²SCAN": 285.34, "RPBE": 285.34, "PBEsol": 285.34}, {"member": "bare NiSi(010), in the setting Pnma, whose b is the shortest axis", "note": "1s of C in Sn(NMe2)4, bonded to 3 H and N; its own record has a doubt; its sort is unchecked against measurements", "r²SCAN": 285.18, "RPBE": 285.22, "PBEsol": 285.21}, {"member": "bare NiAl(110)", "note": "1s of C in Sn(NMe2)4, bonded to 3 H and N; its own record has a doubt; its sort is unchecked against measurements", "r²SCAN": 285.18, "RPBE": 285.16, "PBEsol": 285.15}, {"member": "bare RuAl(110)", "note": "1s of C in Sn(NMe2)4, bonded to 3 H and N, and to Ru of the surface; its own record has a doubt; its sort is unchecked against measurements", "r²SCAN": 285.22, "RPBE": 285.21, "PBEsol": 285.24}], "agreement": {"margin": 0.1, "all methods": {"on_each_member's_sign": {"agree": 5, "disagree": 0}, "on_each_pair's_order": {"agree": 5, "disagree": 0, "too_close_to_tell": 5}}, "RPBE against r²SCAN": {"on_each_member's_sign": {"agree": 5, "disagree": 0}, "on_each_pair's_order": {"agree": 6, "disagree": 0, "too_close_to_tell": 4}, "mean_difference": -0.006, "mean_absolute_difference_as_percent_of_the_mean_size": 0.0, "mean_absolute_difference_in_changes_between_members_as_percent_of_their_mean_size": 26.5}, "PBEsol against r²SCAN": {"on_each_member's_sign": {"agree": 5, "disagree": 0}, "on_each_pair's_order": {"agree": 5, "disagree": 0, "too_close_to_tell": 5}, "mean_difference": -0.008, "mean_absolute_difference_as_percent_of_the_mean_size": 0.0, "mean_absolute_difference_in_changes_between_members_as_percent_of_their_mean_size": 33.8}}}, {"quantity": "shift from free Sn(NMe2)4's C bonded to 3 H and N, in eV", "methods_and_checks": ["Plane-wave PAW DFT in VASP 6.6.1, as the difference of total energies with and without a core hole, corrected on a surface for the hole's periodic images. Each functional takes the same structure, which r²SCAN+rVV10 in our DFT code relaxed, mostly from a learned potential's proposal. Each element's binding energies are tied to one measured line, so the functionals' agreement on their size shows little, and it's their changes between members that test them. The runs have a frozen core, and on our test molecules r²SCAN's 2p shifts of Al, Si, P and S were on average 6 to 7% larger than all-electron PySCF's, by up to 0.6 eV, and some metals' were off by as large a share or more. A small shift whose initial- and final-state parts nearly cancel can be off by a larger one. A member with unlike atoms of an element gives the sort that its note names. Unless the quantity names an element, that atom can be of another element from one member to the next, as the one that binds comes first. Outside metals each face has its own zero, its vacuum level, so a change of binding energy between faces includes that of their potentials, and spectra wouldn't show it as it stands. Members can differ in their site and coverage, and their own records have the known errors."], "members": [{"member": "bare C54-TiSi₂(001)", "note": "1s of C in Sn(NMe2)4, bonded to 3 H and N; only 4 of the 8 such atoms; counted from free Sn(NMe2)4's C bonded to 3 H and N; its own record has a doubt; its sort is unchecked against measurements", "r²SCAN": -1.77, "RPBE": -1.83, "PBEsol": -1.72}, {"member": "bare CoSi₂(111), ending in a Si–Co–Si trilayer", "note": "1s of C in Sn(NMe2)4, bonded to 3 H and N; counted from free Sn(NMe2)4's C bonded to 3 H and N; its own record has a doubt; its sort is unchecked against measurements", "r²SCAN": -0.33, "RPBE": -0.49, "PBEsol": -0.41}, {"member": "bare NiSi(010), in the setting Pnma, whose b is the shortest axis", "note": "1s of C in Sn(NMe2)4, bonded to 3 H and N; counted from free Sn(NMe2)4's C bonded to 3 H and N; its own record has a doubt; its sort is unchecked against measurements", "r²SCAN": -1.07, "RPBE": -1.13, "PBEsol": -1.0}, {"member": "bare NiAl(110)", "note": "1s of C in Sn(NMe2)4, bonded to 3 H and N; counted from free Sn(NMe2)4's C bonded to 3 H and N; its own record has a doubt; its sort is unchecked against measurements", "r²SCAN": -0.96, "RPBE": -1.11, "PBEsol": -0.99}, {"member": "bare RuAl(110)", "note": "1s of C in Sn(NMe2)4, bonded to 3 H and N, and to Ru of the surface; counted from free Sn(NMe2)4's C bonded to 3 H and N; its own record has a doubt; its sort is unchecked against measurements", "r²SCAN": -1.01, "RPBE": -1.1, "PBEsol": -0.91}], "agreement": {"margin": 0.1, "all methods": {"on_each_member's_sign": {"agree": 5, "disagree": 0}, "on_each_pair's_order": {"agree": 7, "disagree": 0, "too_close_to_tell": 3}}, "RPBE against r²SCAN": {"on_each_member's_sign": {"agree": 5, "disagree": 0}, "on_each_pair's_order": {"agree": 7, "disagree": 0, "too_close_to_tell": 3}, "mean_difference": -0.104, "mean_absolute_difference_as_percent_of_the_mean_size": 10.1, "mean_absolute_difference_in_changes_between_members_as_percent_of_their_mean_size": 9.7}, "PBEsol against r²SCAN": {"on_each_member's_sign": {"agree": 5, "disagree": 0}, "on_each_pair's_order": {"agree": 7, "disagree": 0, "too_close_to_tell": 3}, "mean_difference": 0.022, "mean_absolute_difference_as_percent_of_the_mean_size": 6.4, "mean_absolute_difference_in_changes_between_members_as_percent_of_their_mean_size": 15.4}}}, {"quantity": "shift from the substrate's own line, of a surface atom that the species has changed, in eV", "methods_and_checks": ["Plane-wave PAW DFT in VASP 6.6.1, as the difference of total energies with and without a core hole, corrected on a surface for the hole's periodic images. Each functional takes the same structure, which r²SCAN+rVV10 in our DFT code relaxed, mostly from a learned potential's proposal. Each element's binding energies are tied to one measured line, so the functionals' agreement on their size shows little, and it's their changes between members that test them. The runs have a frozen core, and on our test molecules r²SCAN's 2p shifts of Al, Si, P and S were on average 6 to 7% larger than all-electron PySCF's, by up to 0.6 eV, and some metals' were off by as large a share or more. A small shift whose initial- and final-state parts nearly cancel can be off by a larger one. A member with unlike atoms of an element gives the sort that its note names. Unless the quantity names an element, that atom can be of another element from one member to the next, as the one that binds comes first. Outside metals each face has its own zero, its vacuum level, so a change of binding energy between faces includes that of their potentials, and spectra wouldn't show it as it stands. Members can differ in their site and coverage, and their own records have the known errors."], "members": [{"member": "bare C54-TiSi₂(001)", "note": "2p3/2 of surface Ti bonded to 8 Si, and to N of the species; its own record has a doubt; its sort is unchecked against measurements", "r²SCAN": 0.92, "RPBE": 0.84, "PBEsol": 0.84}, {"member": "bare CoSi₂(111), ending in a Si–Co–Si trilayer", "note": "2p3/2 of surface Si bonded to 3 Co and 2 Si, and to N and Sn of the species; its own record has a doubt; its sort is unchecked against measurements", "r²SCAN": 0.12, "RPBE": 0.1, "PBEsol": 0.1}, {"member": "bare NiSi(010), in the setting Pnma, whose b is the shortest axis", "note": "2p3/2 of surface Ni bonded to 4 Si, and to N of the species; its sort is unchecked against measurements", "r²SCAN": -0.73, "RPBE": -0.71, "PBEsol": -0.69}, {"member": "bare NiAl(110)", "note": "2p3/2 of surface Ni bonded to 6 Al and 4 Ni, and to Sn of the species; its own record has a doubt; its sort is unchecked against measurements", "r²SCAN": 0.13, "RPBE": 0.09, "PBEsol": 0.07}, {"member": "bare RuAl(110)", "note": "3d5/2 of surface Ru bonded to 6 Al and 4 Ru, and to N and Sn of the species; its own record has a doubt; its sort is unchecked against measurements", "r²SCAN": 0.45, "RPBE": 0.41, "PBEsol": 0.43}], "agreement": {"margin": 0.1, "all methods": {"on_each_member's_sign": {"agree": 3, "disagree": 0, "too_close_to_tell": 2}, "on_each_pair's_order": {"agree": 9, "disagree": 0, "too_close_to_tell": 1}}, "RPBE against r²SCAN": {"on_each_member's_sign": {"agree": 3, "disagree": 0, "too_close_to_tell": 2}, "on_each_pair's_order": {"agree": 9, "disagree": 0, "too_close_to_tell": 1}, "mean_difference": -0.032, "mean_absolute_difference_as_percent_of_the_mean_size": 8.5, "mean_absolute_difference_in_changes_between_members_as_percent_of_their_mean_size": 6.1}, "PBEsol against r²SCAN": {"on_each_member's_sign": {"agree": 3, "disagree": 0, "too_close_to_tell": 2}, "on_each_pair's_order": {"agree": 9, "disagree": 0, "too_close_to_tell": 1}, "mean_difference": -0.028, "mean_absolute_difference_as_percent_of_the_mean_size": 9.4, "mean_absolute_difference_in_changes_between_members_as_percent_of_their_mean_size": 7.7}}}]}